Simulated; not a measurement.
{"formula": "Ac3FeO6", "space_group": "Cmc2_1", "property": "Bader charges", "method": {"name": "r²SCAN+U (U = 2.5 eV on Fe), with Bader's analysis of the density", "program": "our DFT code", "known_error": "In our tests on over 100 crystals, our DFT code's and VASP's mean charges of an element differed by 0.01 e in the median, and by about 0.3 e at most, in perchlorates, where our DFT code's match a calculation with all the electrons."}, "notes": ["Sites are numbered by element in the order of the structure's list, and are given only where an element's atoms differ by 0.05 e or more.", "A Bader charge is not an oxidation state: in a salt it's usually smaller, and in an alloy it also counts how the atoms share the space.", "Our own script averages the atoms' charges, and gives any maximum of the density on a bond between two like atoms of a non-metal or metalloid to those atoms.", "The values leave out spin–orbit coupling.", "The remaining notes are on the crystal's structure and ground state.", "In our tests on oxides, the gap in r²SCAN with a U missed measured ones by 0.5 eV on average, and was about as often too wide as too narrow.", "r²SCAN+U can choose the wrong magnetic order, or give one to a crystal that really has none."], "values": {"mean_charges_e": {"Fe": 1.72, "Ac": 2.26, "O": -1.42}, "charges_of_unlike_sites_e": {"O1": -1.38, "O2": -1.41, "O3": -1.39, "O4": -1.46}, "mean_basin_volumes_Å3": {"Fe": 10.6, "Ac": 22.2, "O": 16.3}}, "structure": {"cell": {"a": 9.727, "b": 12.24, "c": 5.876}, "sites": [["Fe", "4a", 0, 0.1917, 0], ["Ac", "4a", 0, 0.3936, 0.4288], ["Ac", "8b", 0.1935, 0.108, 0.4624], ["O", "4a", 0, 0.0483, 0.1236], ["O", "4a", 0, 0.2135, 0.6802], ["O", "8b", 0.1489, 0.2585, 0.1594], ["O", "8b", 0.1588, 0.4898, 0.6984]], "relaxed_in": "r²SCAN+U (U = 2.5 eV on Fe)", "starting_structure": "a calculated one from the Alexandria database"}, "ground_state": {"method": "r²SCAN+U", "program": "our DFT code", "energy_above_hull_meV_per_atom": 21, "magnetic_order": "ferromagnetic"}, "run_times": {"this_property": ["Our DFT code, r²SCAN+U single point with Bader charges (20 atoms, 128 k-points, spin-polarised): 2.0 min on 16 vCPUs (Intel Xeon)."]}}